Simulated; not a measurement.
{"formula": "Sb2XeF12", "space_group": "P2_1", "property": "spin–orbit splittings at the band edges", "method": {"name": "r²SCAN with spin–orbit coupling", "program": "dft", "known_error": "In our tests on 11 semiconductors with no atom heavier than tellurium, r²SCAN's split-off energies were typically 5% under the measured ones (in Carrier and Wei, arXiv:cond-mat/0403409), while its gaps are usually too narrow, and its spin splittings have had only one test against measurement (Sakano et al., arXiv:1205.3005)."}, "notes": ["The bands, and so the gap, were made self-consistent with spin–orbit coupling, with no atom moved.", "Coordinates of k are in the reciprocal axes of the conventional cell.", "The remaining notes are on the crystal's structure and ground state.", "In a crystal of molecules, the gap in r²SCAN+rVV10 was typically 35 to 45% narrower than by G₀W₀ in our tests.", "With spin–orbit coupling a gap in r²SCAN+rVV10 is usually too narrow, so it needn't be nearer the real one than the gap without."], "structure": {"cell": {"a": 7.091, "b": 9.098, "c": 8.034, "beta": 108.47}, "sites": [["Sb", "2a", 0.0499, 0, 0.1363], ["Sb", "2a", 0.3098, 0.2599, 0.6982], ["Xe", "2a", 0.3228, 0.7695, 0.7057], ["F", "2a", 0.0798, 0.6105, 0.7196], ["F", "2a", 0.133, 0.3614, 0.51], ["F", "2a", 0.1352, 0.3372, 0.8458], ["F", "2a", 0.1533, 0.5633, 0.0594], ["F", "2a", 0.1498, 0.8738, 0.0019], ["F", "2a", 0.1357, 0.0991, 0.6511], ["F", "2a", 0.2153, 0.9256, 0.3485], ["F", "2a", 0.2154, 0.1602, 0.1416], ["F", "2a", 0.4498, 0.4354, 0.7746], ["F", "2a", 0.4572, 0.1674, 0.9066], ["F", "2a", 0.4682, 0.1933, 0.5671], ["F", "2a", 0.4793, 0.405, 0.3102]], "relaxed_in": "r²SCAN+rVV10", "starting_structure": "a measured one from the Crystallography Open Database"}, "values": {"r²SCAN_gap_without_the_coupling_eV": 3.39, "r²SCAN_gap_with_the_coupling_eV": 3.19, "valence_top_at": "near k = (0.37, 0.29, −0.08)", "conduction_bottom_at": "zone-boundary point k = (0.5, 0, −0.5)", "valence_spin_splitting_meV": 21, "conduction_spin_splitting_meV": 0, "conduction_spin_splitting_coefficient_α_eV_Å": "under 0.05"}, "ground_state": {"method": "r²SCAN+rVV10", "program": "dft", "energy_above_hull_meV_per_atom": 1, "magnetic_order": "none"}, "notes_on_the_results": {"notes": ["Without the coupling, neither edge is a threefold level that lies clear of the other bands, so no split-off energy is given.", "Spins at the valence edge: the band's two branches lie 21 meV apart, with their spins roughly along [1 0 0]. The edge is a valley away from the k-points at which time reversal makes them meet, so it has no linear coefficient. Of such points the band comes nearest to the edge at the zone-boundary point k = (0.5, 0, 0), 11 meV lower, near which its branches part by 2αk, with α of 0.11 eV Å roughly along [3 0 2] and next to nothing across it.", "Spins at the conduction edge: the band's two branches lie within 1 meV of each other. Near the zone-boundary point k = (0.5, 0, −0.5) they have no splitting that is linear in k, or one with a coefficient under 0.05 eV Å. The fit gives about 0.048, which is too small to be resolved here.", "The remaining notes are on the crystal's structure and ground state.", "Its volume ends 6% smaller than in the measured structure from which it began. The calculation leaves out thermal and zero-point expansion."]}, "run_times": {"this_property": ["r²SCAN single point (30 atoms, 24 k-points): 24 s on 4 vCPUs (AMD EPYC).", "r²SCAN single point (30 atoms, 80 k-points): 42 s on 16 vCPUs (Intel Xeon).", "r²SCAN single point with band energies, 3 runs (30 atoms, 24 k-points): from 25 s (bands at 17 k-points) to 37 s (bands at 46 k-points) on 16 vCPUs (Intel Xeon), summing to 98 s.", "r²SCAN+SOC single point with band energies (30 atoms, 24 k-points, with a search for the band edges over many further k-points): 4.8 min on 16 vCPUs (Intel Xeon).", "Together these used 1.9 vCPU-hours."]}}